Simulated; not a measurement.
{"formula": "CsRbGd2O4", "space_group": "P-6m2", "property": "magnetic ground state among collinear orders", "method": {"name": "r²SCAN", "program": "dft", "known_error": "On compounds whose moments are Gd's in our tests, it told rightly whether a magnet has a net moment or is an antiferromagnet in 74 of 88, and gave a net moment to 14 of the 68 antiferromagnets. Its competing phases and elements may have used any of our builds. Put on one zero, their energies agreed within 0.13 meV per atom in nine of ten, but about one magnetic run in fifty ended in another state."}, "notes": ["The moments are spins alone, and a site's is that within a sphere whose radius is about 0.4 of its atom's shortest bond.", "The gap in r²SCAN is typically 20 to 30% too narrow, by our tests.", "The nearest spins form triangles, whose three spins can't all be opposed. So a non-collinear order, which this search leaves out, may be lower."], "caution": "Some of these results are doubtful; see the notes after them.", "values": {"magnetic_order": "antiferromagnetic", "kind_of_order_is_decided_in_this_method": true, "net_moment_μB_per_formula_unit": 0.0, "site_moments_μB": {"Gd": [6.87, -6.87]}, "list_of_orders": [{"order": "the ground state's order (spins opposed in 2/3 of the Gd–Gd pairs at 3.56 Å, 2/3 at 6.17 Å, all at 6.50 Å and none at 6.87 Å)", "energy_meV_per_magnetic_atom": -4.1}, {"order": "spins opposed in 2/3 of the Gd–Gd pairs at 3.56 Å, 2/3 at 6.17 Å, all at 6.50 Å and all at 6.87 Å", "energy_meV_per_magnetic_atom": -4.1}, {"order": "spins opposed in 2/3 of the Gd–Gd pairs at 3.56 Å, 2/3 at 6.17 Å, none at 6.50 Å and all at 6.87 Å", "energy_meV_per_magnetic_atom": -4.1}, {"order": "spins opposed in 2/3 of the Gd–Gd pairs at 3.56 Å, 2/3 at 6.17 Å, none at 6.50 Å and none at 6.87 Å", "energy_meV_per_magnetic_atom": -4.1}, {"order": "parallel spins", "energy_meV_per_magnetic_atom": 0}]}, "structure": {"cell": {"a": 3.565, "c": 13.366}, "sites": [["Cs", "1a", 0, 0, 0], ["Rb", "1d", "1/3", "2/3", 0.5], ["Gd", "2i", "2/3", "1/3", 0.2569], ["O", "2g", 0, 0, 0.3433], ["O", "2h", "1/3", "2/3", 0.1709]], "relaxed_in": "r²SCAN", "starting_structure": "a calculated one from the Open Quantum Materials Database"}, "ground_state": {"method": "r²SCAN", "program": "dft", "energy_above_hull_meV_per_atom": 1}, "notes_on_the_results": {"notes": ["By their coarse meshes of k-points, the list's energies can be several meV off.", "Spins are opposed in 2/3 of the Gd–Gd pairs at 3.56 Å. The spins form (101) layers 1.5 Å apart, two up and two down.", "This is the lowest state found from ten collinear starts. The list's distances and energies, per Gd, are from rougher runs with fewer k-points, on the structure relaxed from parallel spins. With the full k-points, and relaxed only where that promised a gain, this state lies 4.1 meV per Gd below parallel spins. Relaxing this order promised next to no gain, so its structure is the one to which the parallel start relaxed. The list leaves out further states, from −4.1 up."]}}